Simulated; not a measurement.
{"material": "amorphous Ga₀.₆In₀.₄O₁.₅ on GaN", "family": "amorphous insulators on GaN and silicon carbide", "design": {"channel": "GaN", "host": "Ga", "guest": "In", "share": 0.4, "nitrogen": 0}, "what": "one periodic stack of amorphous Ga₀.₆In₀.₄O₁.₅ and GaN(0001), with two interfaces", "formula": "Ga150In20H18N120O84", "method": "Quenched from the melt with the learned potential PET-MAD, and partly relaxed in r²SCAN with the channel's inner planes held. The barriers use this stack's line-up, HSE06 edges for the channel, and dielectric-dependent PBE0 edges for the vibrating glass. The channel is two mirrored halves, whose backs are capped with hydrogen and face each other across a gap.", "check_against_measurements": {"summary": "Barriers for holes were compared with 18 photoemission values from three groups, mostly of simple oxides on GaN. A change of insulator within one group's values was 0.63 eV off, against 1.03 eV for predicting no change, but among the metal oxides alone it was hardly better than predicting no change. Barriers for electrons failed the same check (1.6 eV off, no better than no change), and oxynitrides, the interface's own dipole and the other properties are unchecked.", "properties": {"barrier for holes": {"bar": "missed, with an error in a change of 0.63 eV, where 0.5 was allowed and predicting no change gives 1.03", "least_change_taken_as_resolved": "0.65 eV"}}, "failed": {"barrier for electrons": "an error in a change of 1.63 eV, against a bar of 0.50 and 1.60 for predicting no change"}}, "known_limit": "Against 12 measured cases on GaN and SiC, ten of this method's conduction edges were within about 0.8 eV, as often high as low. MgO's was about 3 eV too low, and that of an oxide of Al and Ti 1.5 eV too high. So a change in the barrier for electrons between insulators was no better than predicting none.", "caveats": ["By our own rule, a cell is partly crystallised if its cations' strongest Bragg peak is over half a perfect crystal's. Glassy ones have 0.15 to 0.4 of it, and some lie between.", "The hybrid's gaps of these glasses can miss those of real films by about 2 eV either way. Silica's is 9.9 eV against a measured 8.9 (Afanas'ev and Stesmans, 2000), and MgO's barriers on GaN are 2.3 eV for holes and 0.1 for electrons, against a measured 1.2 and 2.8 (Supardan and colleagues, 2019)."], "against_photoemission": "This very pair wasn't compared. In the check's Ga₂O₃ on GaN, the insulator's conduction edge over the channel's valence edge is 0.38 eV below one group's measured value, and the barrier for holes is within 0.1 eV of one group's measured value. This design may miss by another amount.", "quench_ps": 13.8, "partly_crystallised": false, "strongest_bragg_peak_of_the_cations": 0.211, "barriers_ev": {"electrons": -0.41, "holes": 0.885}, "r2scan_gap_at_one_k_point_ev": 1.966, "largest_force_left_ev_angstrom": 0.1, "structure_from_learned_potential": {"lattice_angstrom": [[9.567, 5.524, 0.0], [-9.567, 5.524, 0.0], [0.0, 0.0, 46.796]], "sites_fractional": [["Ga", 0.0055, 0.5021, 0.5984], ["Ga", 0.1662, 0.836, 0.6009], ["Ga", 0.9992, 0.9981, 0.6011], ["Ga", 0.167, 0.3324, 0.6008], ["Ga", 0.3332, 0.6653, 0.6002], ["Ga", 0.3325, 0.1687, 0.6008], ["Ga", 0.4991, 0.5017, 0.6008], ["Ga", 0.6679, 0.8336, 0.6008], ["Ga", 0.4972, 0.9989, 0.5972], ["Ga", 0.6686, 0.3395, 0.5961], ["Ga", 0.8357, 0.6719, 0.5978], ["Ga", 0.8318, 0.1615, 0.6001], ["N", 0.1702, 0.6708, 0.5858], ["N", 0.3323, 0.003, 0.5856], ["N", 0.164, 0.1654, 0.5863], ["N", 0.3324, 0.4998, 0.5858], ["N", 0.5013, 0.8321, 0.5862], ["N", 0.499, 0.3357, 0.5859], ["N", 0.6655, 0.6671, 0.5861], ["N", 0.8328, 0.9975, 0.5861], ["N", 0.6673, 0.1687, 0.5854], ["N", 0.8381, 0.5048, 0.5851], ["N", 0.0022, 0.8353, 0.5852], ["N", 0.9984, 0.3302, 0.5866], ["Ga", 0.1678, 0.6681, 0.5443], ["Ga", 0.3325, 0.0006, 0.5443], ["Ga", 0.1659, 0.1663, 0.5448], ["Ga", 0.3331, 0.4999, 0.5445], ["Ga", 0.5003, 0.8324, 0.5443], ["Ga", 0.4987, 0.3335, 0.5442], ["Ga", 0.6659, 0.6665, 0.5444], ["Ga", 0.8336, 0.9994, 0.5445], ["Ga", 0.6672, 0.1667, 0.5438], ["Ga", 0.8346, 0.5012, 0.5436], ["Ga", 0.0011, 0.8343, 0.5441], ["Ga", 0.0, 0.3324, 0.5446], ["N", 0.0, 0.5, 0.5304], ["N", 0.1667, 0.8333, 0.5304], ["N", 0.0, 0.0, 0.5304], ["N", 0.1667, 0.3333, 0.5304], ["N", 0.3333, 0.6667, 0.5304], ["N", 0.3333, 0.1667, 0.5304], ["N", 0.5, 0.5, 0.5304], ["N", 0.6667, 0.8333, 0.5304], ["N", 0.5, 0.0, 0.5304], ["N", 0.6667, 0.3333, 0.5304], ["N", 0.8333, 0.6667, 0.5304], ["N", 0.8333, 0.1667, 0.5304], ["Ga", 0.0, 0.5, 0.4886], ["Ga", 0.1667, 0.8333, 0.4886], ["Ga", 0.0, 0.0, 0.4886], ["Ga", 0.1667, 0.3333, 0.4886], ["Ga", 0.3333, 0.6667, 0.4886], ["Ga", 0.3333, 0.1667, 0.4886], ["Ga", 0.5, 0.5, 0.4886], ["Ga", 0.6667, 0.8333, 0.4886], ["Ga", 0.5, 0.0, 0.4886], ["Ga", 0.6667, 0.3333, 0.4886], ["Ga", 0.8333, 0.6667, 0.4886], ["Ga", 0.8333, 0.1667, 0.4886], ["N", 0.1667, 0.6667, 0.4749], ["N", 0.3333, 1.0, 0.4749], ["N", 0.1667, 0.1667, 0.4749], ["N", 0.3333, 0.5, 0.4749], ["N", 0.5, 0.8333, 0.4749], ["N", 0.5, 0.3333, 0.4749], ["N", 0.6667, 0.6667, 0.4749], ["N", 0.8333, 1.0, 0.4749], ["N", 0.6667, 0.1667, 0.4749], ["N", 0.8333, 0.5, 0.4749], ["N", 0.0, 0.8333, 0.4749], ["N", 1.0, 0.3333, 0.4749], ["Ga", 0.1667, 0.6667, 0.4331], ["Ga", 0.3333, 1.0, 0.4331], ["Ga", 0.1667, 0.1667, 0.4331], ["Ga", 0.3333, 0.5, 0.4331], ["Ga", 0.5, 0.8333, 0.4331], ["Ga", 0.5, 0.3333, 0.4331], ["Ga", 0.6667, 0.6667, 0.4331], ["Ga", 0.8333, 1.0, 0.4331], ["Ga", 0.6667, 0.1667, 0.4331], ["Ga", 0.8333, 0.5, 0.4331], ["Ga", 0.0, 0.8333, 0.4331], ["Ga", 1.0, 0.3333, 0.4331], ["N", 0.0, 0.5, 0.4194], ["N", 0.1667, 0.8333, 0.4194], ["N", 0.0, 0.0, 0.4194], ["N", 0.1667, 0.3333, 0.4194], ["N", 0.3333, 0.6667, 0.4194], ["N", 0.3333, 0.1667, 0.4194], ["N", 0.5, 0.5, 0.4194], ["N", 0.6667, 0.8333, 0.4194], ["N", 0.5, 0.0, 0.4194], ["N", 0.6667, 0.3333, 0.4194], ["N", 0.8333, 0.6667, 0.4194], ["N", 0.8333, 0.1667, 0.4194], ["Ga", 0.0, 0.5, 0.3776], ["Ga", 0.1667, 0.8333, 0.3776], ["Ga", 0.0, 0.0, 0.3776], ["Ga", 0.1667, 0.3333, 0.3776], ["Ga", 0.3333, 0.6667, 0.3776], ["Ga", 0.3333, 0.1667, 0.3776], ["Ga", 0.5, 0.5, 0.3776], ["Ga", 0.6667, 0.8333, 0.3776], ["Ga", 0.5, 0.0, 0.3776], ["Ga", 0.6667, 0.3333, 0.3776], ["Ga", 0.8333, 0.6667, 0.3776], ["Ga", 0.8333, 0.1667, 0.3776], ["N", 0.1667, 0.6667, 0.3639], ["N", 0.3333, 1.0, 0.3639], ["N", 0.1667, 0.1667, 0.3639], ["N", 0.3333, 0.5, 0.3639], ["N", 0.5, 0.8333, 0.3639], ["N", 0.5, 0.3333, 0.3639], ["N", 0.6667, 0.6667, 0.3639], ["N", 0.8333, 1.0, 0.3639], ["N", 0.6667, 0.1667, 0.3639], ["N", 0.8333, 0.5, 0.3639], ["N", 0.0, 0.8333, 0.3639], ["N", 1.0, 0.3333, 0.3639], ["H", 0.3333, 1.0, 0.3421], ["H", 0.1667, 0.1667, 0.3421], ["H", 0.3333, 0.5, 0.3421], ["H", 0.5, 0.8333, 0.3421], ["H", 0.6667, 0.6667, 0.3421], ["H", 0.6667, 0.1667, 0.3421], ["H", 0.8333, 0.5, 0.3421], ["H", 0.0, 0.8333, 0.3421], ["H", 1.0, 0.3333, 0.3421], ["Ga", 0.005, 0.498, 0.9998], ["Ga", 0.1639, 0.8281, 0.9986], ["Ga", 0.0033, 0.9978, 0.0001], ["Ga", 0.1692, 0.329, 0.0026], ["Ga", 0.3374, 0.6648, 0.001], ["Ga", 0.3337, 0.1645, 0.003], ["Ga", 0.5044, 0.5004, 0.9984], ["Ga", 0.67, 0.8353, 0.9998], ["Ga", 0.5009, 0.9951, 0.9997], ["Ga", 0.6644, 0.3265, 0.0016], ["Ga", 0.8353, 0.6672, 0.9997], ["Ga", 0.8348, 0.1647, 0.001], ["N", 0.1673, 0.6644, 0.0139], ["N", 0.3327, 0.9939, 0.013], ["N", 0.1677, 0.1628, 0.0155], ["N", 0.3376, 0.4967, 0.0137], ["N", 0.504, 0.8334, 0.0141], ["N", 0.5018, 0.3341, 0.0142], ["N", 0.6688, 0.6672, 0.0132], ["N", 0.8372, 0.9997, 0.0137], ["N", 0.6666, 0.1619, 0.0144], ["N", 0.835, 0.4971, 0.012], ["N", 0.0006, 0.8296, 0.0139], ["N", 0.0013, 0.3321, 0.0142], ["Ga", 0.1667, 0.6667, 0.0553], ["Ga", 0.333, 0.9982, 0.0552], ["Ga", 0.1663, 0.1657, 0.0564], ["Ga", 0.3347, 0.4999, 0.0554], ["Ga", 0.5009, 0.8337, 0.0555], ["Ga", 0.5004, 0.3345, 0.0557], ["Ga", 0.6668, 0.6668, 0.055], ["Ga", 0.834, 0.9997, 0.0553], ["Ga", 0.6665, 0.1656, 0.0558], ["Ga", 0.8341, 0.5002, 0.0549], ["Ga", 0.0004, 0.8329, 0.0553], ["Ga", 0.9999, 0.3334, 0.0558], ["N", 0.0, 0.5, 0.0692], ["N", 0.1667, 0.8333, 0.0692], ["N", 0.0, 0.0, 0.0692], ["N", 0.1667, 0.3333, 0.0692], ["N", 0.3333, 0.6667, 0.0692], ["N", 0.3333, 0.1667, 0.0692], ["N", 0.5, 0.5, 0.0692], ["N", 0.6667, 0.8333, 0.0692], ["N", 0.5, 0.0, 0.0692], ["N", 0.6667, 0.3333, 0.0692], ["N", 0.8333, 0.6667, 0.0692], ["N", 0.8333, 0.1667, 0.0692], ["Ga", 0.0, 0.5, 0.111], ["Ga", 0.1667, 0.8333, 0.111], ["Ga", 0.0, 0.0, 0.111], ["Ga", 0.1667, 0.3333, 0.111], ["Ga", 0.3333, 0.6667, 0.111], ["Ga", 0.3333, 0.1667, 0.111], ["Ga", 0.5, 0.5, 0.111], ["Ga", 0.6667, 0.8333, 0.111], ["Ga", 0.5, 0.0, 0.111], ["Ga", 0.6667, 0.3333, 0.111], ["Ga", 0.8333, 0.6667, 0.111], ["Ga", 0.8333, 0.1667, 0.111], ["N", 0.1667, 0.6667, 0.1247], ["N", 0.3333, 1.0, 0.1247], ["N", 0.1667, 0.1667, 0.1247], ["N", 0.3333, 0.5, 0.1247], ["N", 0.5, 0.8333, 0.1247], ["N", 0.5, 0.3333, 0.1247], ["N", 0.6667, 0.6667, 0.1247], ["N", 0.8333, 1.0, 0.1247], ["N", 0.6667, 0.1667, 0.1247], ["N", 0.8333, 0.5, 0.1247], ["N", 0.0, 0.8333, 0.1247], ["N", 1.0, 0.3333, 0.1247], ["Ga", 0.1667, 0.6667, 0.1665], ["Ga", 0.3333, 1.0, 0.1665], ["Ga", 0.1667, 0.1667, 0.1665], ["Ga", 0.3333, 0.5, 0.1665], ["Ga", 0.5, 0.8333, 0.1665], ["Ga", 0.5, 0.3333, 0.1665], ["Ga", 0.6667, 0.6667, 0.1665], ["Ga", 0.8333, 1.0, 0.1665], ["Ga", 0.6667, 0.1667, 0.1665], ["Ga", 0.8333, 0.5, 0.1665], ["Ga", 0.0, 0.8333, 0.1665], ["Ga", 1.0, 0.3333, 0.1665], ["N", 0.0, 0.5, 0.1802], ["N", 0.1667, 0.8333, 0.1802], ["N", 0.0, 0.0, 0.1802], ["N", 0.1667, 0.3333, 0.1802], ["N", 0.3333, 0.6667, 0.1802], ["N", 0.3333, 0.1667, 0.1802], ["N", 0.5, 0.5, 0.1802], ["N", 0.6667, 0.8333, 0.1802], ["N", 0.5, 0.0, 0.1802], ["N", 0.6667, 0.3333, 0.1802], ["N", 0.8333, 0.6667, 0.1802], ["N", 0.8333, 0.1667, 0.1802], ["Ga", 0.0, 0.5, 0.222], ["Ga", 0.1667, 0.8333, 0.222], ["Ga", 0.0, 0.0, 0.222], ["Ga", 0.1667, 0.3333, 0.222], ["Ga", 0.3333, 0.6667, 0.222], ["Ga", 0.3333, 0.1667, 0.222], ["Ga", 0.5, 0.5, 0.222], ["Ga", 0.6667, 0.8333, 0.222], ["Ga", 0.5, 0.0, 0.222], ["Ga", 0.6667, 0.3333, 0.222], ["Ga", 0.8333, 0.6667, 0.222], ["Ga", 0.8333, 0.1667, 0.222], ["N", 0.1667, 0.6667, 0.2357], ["N", 0.3333, 1.0, 0.2357], ["N", 0.1667, 0.1667, 0.2357], ["N", 0.3333, 0.5, 0.2357], ["N", 0.5, 0.8333, 0.2357], ["N", 0.5, 0.3333, 0.2357], ["N", 0.6667, 0.6667, 0.2357], ["N", 0.8333, 1.0, 0.2357], ["N", 0.6667, 0.1667, 0.2357], ["N", 0.8333, 0.5, 0.2357], ["N", 0.0, 0.8333, 0.2357], ["N", 1.0, 0.3333, 0.2357], ["H", 0.3333, 1.0, 0.2575], ["H", 0.1667, 0.1667, 0.2575], ["H", 0.3333, 0.5, 0.2575], ["H", 0.5, 0.8333, 0.2575], ["H", 0.6667, 0.6667, 0.2575], ["H", 0.6667, 0.1667, 0.2575], ["H", 0.8333, 0.5, 0.2575], ["H", 0.0, 0.8333, 0.2575], ["H", 1.0, 0.3333, 0.2575], ["O", 0.2536, 0.6175, 0.7575], ["O", 0.6265, 0.6114, 0.8591], ["O", 0.8884, 0.2821, 0.8408], ["O", 0.5991, 0.4379, 0.9087], ["O", 0.3337, 0.9966, 0.6886], ["O", 0.7185, 0.5329, 0.7386], ["O", 0.0253, 0.4885, 0.9587], ["Ga", 0.3376, 0.9615, 0.8252], ["Ga", 0.4838, 0.794, 0.8298], ["O", 0.9435, 0.3986, 0.7498], ["Ga", 0.4458, 0.4444, 0.9224], ["O", 0.035, 0.9966, 0.9621], ["Ga", 0.4801, 0.1544, 0.9459], ["O", 0.4232, 0.3822, 0.8058], ["O", 0.6685, 0.6015, 0.7916], ["O", 0.6936, 0.3518, 0.6364], ["Ga", 0.9981, 0.8158, 0.7619], ["O", 0.2305, 0.302, 0.7542], ["O", 0.5047, 0.6271, 0.9139], ["In", 0.8974, 0.3556, 0.885], ["Ga", 0.0557, 0.213, 0.7684], ["Ga", 0.3467, 0.3288, 0.721], ["Ga", 0.6762, 0.9619, 0.6665], ["Ga", 0.7188, 0.5201, 0.8759], ["O", 0.8375, 0.6651, 0.6375], ["In", 0.8534, 0.1993, 0.7079], ["O", 0.4145, 0.0255, 0.861], ["In", 0.658, 0.6906, 0.7512], ["O", 0.1806, 0.3274, 0.8472], ["O", 0.4334, 0.6276, 0.8122], ["O", 0.4877, 0.5016, 0.6401], ["O", 0.8308, 0.52, 0.6879], ["O", 0.8576, 0.8408, 0.7461], ["O", 0.505, 0.007, 0.6367], ["Ga", 0.0768, 0.5477, 0.7723], ["In", 0.1102, 0.1918, 0.8824], ["Ga", 0.6636, 0.7051, 0.9392], ["In", 0.5667, 0.4006, 0.7697], ["Ga", 0.9406, 0.9747, 0.718], ["O", 0.8165, 0.002, 0.6924], ["O", 0.1131, 0.3993, 0.7931], ["O", 0.3396, 0.1722, 0.9634], ["In", 0.9975, 0.5601, 0.7141], ["O", 0.2755, 0.3044, 0.916], ["O", 0.3995, 0.9556, 0.7458], ["Ga", 0.5539, 0.5629, 0.8224], ["Ga", 0.0116, 0.3179, 0.9461], ["O", 0.5126, 0.0154, 0.9596], ["Ga", 0.8551, 0.5161, 0.65], ["O", 0.8558, 0.5927, 0.8464], ["O", 0.1452, 0.2923, 0.964], ["O", 0.9962, 0.3906, 0.6928], ["O", 0.1782, 0.3419, 0.6398], ["Ga", 0.1924, 0.6654, 0.9459], ["In", 0.7428, 0.8366, 0.8742], ["Ga", 0.6695, 0.5167, 0.7008], ["O", 0.5516, 0.8037, 0.749], ["O", 0.5094, 0.3472, 0.6954], ["O", 0.8422, 0.1773, 0.9612], ["O", 0.2304, 0.2167, 0.6913], ["In", 0.758, 0.4792, 0.9382], ["O", 0.1248, 0.04, 0.9117], ["O", 0.0367, 0.1202, 0.8018], ["O", 0.9963, 0.5466, 0.8067], ["In", 0.7964, 0.4031, 0.8252], ["O", 0.4659, 0.5014, 0.7439], ["Ga", 0.0878, 0.4122, 0.8326], ["O", 0.6737, 0.8209, 0.6416], ["O", 0.8313, 0.6702, 0.9595], ["O", 0.3786, 0.7398, 0.8627], ["In", 0.3689, 0.7601, 0.7251], ["O", 0.009, 0.5119, 0.6379], ["Ga", 0.6547, 0.1791, 0.6473], ["O", 0.8038, 0.7627, 0.9105], ["O", 0.184, 0.7965, 0.8382], ["In", 0.5043, 0.15, 0.7101], ["In", 0.3334, 0.842, 0.662], ["Ga", 0.0048, 0.7081, 0.8229], ["O", 0.704, 0.1886, 0.904], ["O", 0.2233, 0.1115, 0.8591], ["O", 0.6441, 0.3045, 0.962], ["O", 0.6741, 0.8798, 0.8353], ["O", 0.4234, 0.1268, 0.9092], ["O", 0.7737, 0.1199, 0.7882], ["Ga", 0.2563, 0.0127, 0.8863], ["In", 0.1681, 0.4932, 0.6655], ["O", 0.1397, 0.7912, 0.9591], ["In", 0.5785, 0.9807, 0.7689], ["O", 0.9842, 0.9704, 0.6397], ["O", 0.9488, 0.1286, 0.7374], ["O", 0.3395, 0.6701, 0.9631], ["O", 0.0055, 0.2807, 0.9085], ["Ga", 0.5595, 0.1707, 0.8807], ["O", 0.3267, 0.1866, 0.6396], ["O", 0.6768, 0.6773, 0.6855], ["O", 0.2518, 0.6702, 0.9097], ["O", 0.9929, 0.8275, 0.8], ["O", 0.0789, 0.5193, 0.8626], ["O", 0.6776, 0.1621, 0.7379], ["O", 0.3357, 0.6679, 0.6399], ["O", 0.8683, 0.5173, 0.9016], ["O", 0.5411, 0.5218, 0.9591], ["Ga", 0.1834, 0.1597, 0.9439], ["O", 0.6124, 0.8895, 0.9011], ["O", 0.0435, 0.6805, 0.7507], ["O", 0.6825, 0.8543, 0.9602], ["O", 0.1409, 0.8242, 0.8947], ["O", 0.503, 0.8174, 0.6836], ["O", 0.4238, 0.2204, 0.7447], ["O", 0.3528, 0.4986, 0.6857], ["Ga", 0.299, 0.0427, 0.7596], ["In", 0.0082, 0.8359, 0.9298], ["In", 0.1739, 0.0203, 0.667], ["Ga", 0.4351, 0.7325, 0.8995], ["Ga", 0.8448, 0.8119, 0.6611], ["In", 0.6839, 0.0294, 0.9343], ["O", 0.9114, 0.0373, 0.8661], ["O", 0.2047, 0.675, 0.6944], ["Ga", 0.7856, 0.2715, 0.7674], ["In", 0.8556, 0.0757, 0.8255], ["O", 0.3108, 0.0701, 0.7993], ["O", 0.7878, 0.1274, 0.6389], ["In", 0.2394, 0.2016, 0.82], ["O", 0.1768, 0.8549, 0.6397], ["O", 0.6556, 0.3346, 0.86], ["O", 0.4582, 0.9147, 0.8073], ["O", 0.9847, 0.8812, 0.6906], ["Ga", 0.1896, 0.7061, 0.873], ["Ga", 0.3331, 0.341, 0.6598], ["O", 0.6562, 0.1315, 0.6844], ["Ga", 0.5071, 0.6498, 0.6659], ["O", 0.1273, 0.9846, 0.7458], ["O", 0.6772, 0.3154, 0.7899], ["In", 0.3288, 0.4965, 0.7764]]}, "structure_after_r2scan": {"lattice_angstrom": [[9.567, 5.524, 0.0], [-9.567, 5.524, 0.0], [0.0, 0.0, 46.796]], "sites_fractional": [["Ga", 0.0042, 0.5019, 0.5984], ["Ga", 0.165, 0.8356, 0.6006], ["Ga", 0.9983, 0.9977, 0.6008], ["Ga", 0.1662, 0.3322, 0.6006], ["Ga", 0.3325, 0.6648, 0.6001], ["Ga", 0.3312, 0.1682, 0.6006], ["Ga", 0.4981, 0.5012, 0.6007], ["Ga", 0.667, 0.8332, 0.6005], ["Ga", 0.4959, 0.9985, 0.597], ["Ga", 0.6674, 0.3388, 0.5958], ["Ga", 0.8349, 0.6714, 0.5977], ["Ga", 0.8303, 0.1606, 0.6001], ["N", 0.1693, 0.6702, 0.5859], ["N", 0.3311, 0.0026, 0.5855], ["N", 0.1632, 0.1652, 0.5863], ["N", 0.3318, 0.4996, 0.5857], ["N", 0.5006, 0.832, 0.5862], ["N", 0.4981, 0.3354, 0.5859], ["N", 0.6648, 0.6669, 0.5862], ["N", 0.8318, 0.9973, 0.5861], ["N", 0.6664, 0.1683, 0.5853], ["N", 0.8371, 0.5044, 0.585], ["N", 0.0012, 0.8347, 0.5851], ["N", 0.9971, 0.3299, 0.5868], ["Ga", 0.1677, 0.6681, 0.5444], ["Ga", 0.3322, 0.0006, 0.5442], ["Ga", 0.1658, 0.1663, 0.5448], ["Ga", 0.333, 0.4999, 0.5445], ["Ga", 0.5002, 0.8323, 0.5443], ["Ga", 0.4984, 0.3335, 0.5442], ["Ga", 0.6658, 0.6666, 0.5444], ["Ga", 0.8335, 0.9994, 0.5445], ["Ga", 0.6671, 0.1666, 0.5437], ["Ga", 0.8347, 0.5014, 0.5435], ["Ga", 0.001, 0.8343, 0.544], ["Ga", 0.9999, 0.3324, 0.5447], ["N", 0.0, 0.5, 0.5304], ["N", 0.1667, 0.8333, 0.5304], ["N", 0.0, 0.0, 0.5304], ["N", 0.1667, 0.3333, 0.5304], ["N", 0.3333, 0.6667, 0.5304], ["N", 0.3333, 0.1667, 0.5304], ["N", 0.5, 0.5, 0.5304], ["N", 0.6667, 0.8333, 0.5304], ["N", 0.5, 0.0, 0.5304], ["N", 0.6667, 0.3333, 0.5304], ["N", 0.8333, 0.6667, 0.5304], ["N", 0.8333, 0.1667, 0.5304], ["Ga", 0.0, 0.5, 0.4886], ["Ga", 0.1667, 0.8333, 0.4886], ["Ga", 0.0, 0.0, 0.4886], ["Ga", 0.1667, 0.3333, 0.4886], ["Ga", 0.3333, 0.6667, 0.4886], ["Ga", 0.3333, 0.1667, 0.4886], ["Ga", 0.5, 0.5, 0.4886], ["Ga", 0.6667, 0.8333, 0.4886], ["Ga", 0.5, 0.0, 0.4886], ["Ga", 0.6667, 0.3333, 0.4886], ["Ga", 0.8333, 0.6667, 0.4886], ["Ga", 0.8333, 0.1667, 0.4886], ["N", 0.1667, 0.6667, 0.4749], ["N", 0.3333, 1.0, 0.4749], ["N", 0.1667, 0.1667, 0.4749], ["N", 0.3333, 0.5, 0.4749], ["N", 0.5, 0.8333, 0.4749], ["N", 0.5, 0.3333, 0.4749], ["N", 0.6667, 0.6667, 0.4749], ["N", 0.8333, 1.0, 0.4749], ["N", 0.6667, 0.1667, 0.4749], ["N", 0.8333, 0.5, 0.4749], ["N", 0.0, 0.8333, 0.4749], ["N", 1.0, 0.3333, 0.4749], ["Ga", 0.1667, 0.6667, 0.4331], ["Ga", 0.3333, 1.0, 0.4331], ["Ga", 0.1667, 0.1667, 0.4331], ["Ga", 0.3333, 0.5, 0.4331], ["Ga", 0.5, 0.8333, 0.4331], ["Ga", 0.5, 0.3333, 0.4331], ["Ga", 0.6667, 0.6667, 0.4331], ["Ga", 0.8333, 1.0, 0.4331], ["Ga", 0.6667, 0.1667, 0.4331], ["Ga", 0.8333, 0.5, 0.4331], ["Ga", 0.0, 0.8333, 0.4331], ["Ga", 1.0, 0.3333, 0.4331], ["N", 0.0, 0.5, 0.4194], ["N", 0.1667, 0.8333, 0.4194], ["N", 0.0, 0.0, 0.4194], ["N", 0.1667, 0.3333, 0.4194], ["N", 0.3333, 0.6667, 0.4194], ["N", 0.3333, 0.1667, 0.4194], ["N", 0.5, 0.5, 0.4194], ["N", 0.6667, 0.8333, 0.4194], ["N", 0.5, 0.0, 0.4194], ["N", 0.6667, 0.3333, 0.4194], ["N", 0.8333, 0.6667, 0.4194], ["N", 0.8333, 0.1667, 0.4194], ["Ga", 0.0, 0.5, 0.3776], ["Ga", 0.1667, 0.8333, 0.3776], ["Ga", 0.0, 0.0, 0.3776], ["Ga", 0.1667, 0.3333, 0.3776], ["Ga", 0.3333, 0.6667, 0.3776], ["Ga", 0.3333, 0.1667, 0.3776], ["Ga", 0.5, 0.5, 0.3776], ["Ga", 0.6667, 0.8333, 0.3776], ["Ga", 0.5, 0.0, 0.3776], ["Ga", 0.6667, 0.3333, 0.3776], ["Ga", 0.8333, 0.6667, 0.3776], ["Ga", 0.8333, 0.1667, 0.3776], ["N", 0.1667, 0.6667, 0.3639], ["N", 0.3333, 1.0, 0.3639], ["N", 0.1667, 0.1667, 0.3639], ["N", 0.3333, 0.5, 0.3639], ["N", 0.5, 0.8333, 0.3639], ["N", 0.5, 0.3333, 0.3639], ["N", 0.6667, 0.6667, 0.3639], ["N", 0.8333, 1.0, 0.3639], ["N", 0.6667, 0.1667, 0.3639], ["N", 0.8333, 0.5, 0.3639], ["N", 0.0, 0.8333, 0.3639], ["N", 1.0, 0.3333, 0.3639], ["H", 0.3333, 1.0, 0.3421], ["H", 0.1667, 0.1667, 0.3421], ["H", 0.3333, 0.5, 0.3421], ["H", 0.5, 0.8333, 0.3421], ["H", 0.6667, 0.6667, 0.3421], ["H", 0.6667, 0.1667, 0.3421], ["H", 0.8333, 0.5, 0.3421], ["H", 0.0, 0.8333, 0.3421], ["H", 1.0, 0.3333, 0.3421], ["Ga", 0.0032, 0.4996, 0.9999], ["Ga", 0.1622, 0.8296, 0.9986], ["Ga", 0.0021, 0.9996, 1.0], ["Ga", 0.1677, 0.3309, 0.0024], ["Ga", 0.3364, 0.6671, 0.0008], ["Ga", 0.3323, 0.1666, 0.0029], ["Ga", 0.5032, 0.5022, 0.9986], ["Ga", 0.6691, 0.8373, 0.9996], ["Ga", 0.4996, 0.9972, 0.9995], ["Ga", 0.6635, 0.3284, 0.0015], ["Ga", 0.8338, 0.6694, 0.9995], ["Ga", 0.8337, 0.1662, 0.0008], ["N", 0.166, 0.666, 0.0138], ["N", 0.3316, 0.996, 0.0129], ["N", 0.1666, 0.1648, 0.0154], ["N", 0.3362, 0.4987, 0.0136], ["N", 0.503, 0.8354, 0.0139], ["N", 0.5009, 0.3356, 0.0142], ["N", 0.6678, 0.6692, 0.0133], ["N", 0.8363, 0.0014, 0.0137], ["N", 0.6658, 0.1638, 0.0142], ["N", 0.8338, 0.4993, 0.012], ["N", 0.9994, 0.8315, 0.0138], ["N", 0.0002, 0.3338, 0.0141], ["Ga", 0.1665, 0.6669, 0.0553], ["Ga", 0.3329, 0.9984, 0.0551], ["Ga", 0.1661, 0.166, 0.0563], ["Ga", 0.3345, 0.5001, 0.0554], ["Ga", 0.5008, 0.8341, 0.0554], ["Ga", 0.5002, 0.3346, 0.0558], ["Ga", 0.6667, 0.6672, 0.0551], ["Ga", 0.8338, 0.9999, 0.0553], ["Ga", 0.6663, 0.1657, 0.0557], ["Ga", 0.8339, 0.5005, 0.0549], ["Ga", 0.0002, 0.8331, 0.0553], ["Ga", 0.9998, 0.3336, 0.0558], ["N", 0.0, 0.5, 0.0692], ["N", 0.1667, 0.8333, 0.0692], ["N", 0.0, 0.0, 0.0692], ["N", 0.1667, 0.3333, 0.0692], ["N", 0.3333, 0.6667, 0.0692], ["N", 0.3333, 0.1667, 0.0692], ["N", 0.5, 0.5, 0.0692], ["N", 0.6667, 0.8333, 0.0692], ["N", 0.5, 0.0, 0.0692], ["N", 0.6667, 0.3333, 0.0692], ["N", 0.8333, 0.6667, 0.0692], ["N", 0.8333, 0.1667, 0.0692], ["Ga", 0.0, 0.5, 0.111], ["Ga", 0.1667, 0.8333, 0.111], ["Ga", 0.0, 0.0, 0.111], ["Ga", 0.1667, 0.3333, 0.111], ["Ga", 0.3333, 0.6667, 0.111], ["Ga", 0.3333, 0.1667, 0.111], ["Ga", 0.5, 0.5, 0.111], ["Ga", 0.6667, 0.8333, 0.111], ["Ga", 0.5, 0.0, 0.111], ["Ga", 0.6667, 0.3333, 0.111], ["Ga", 0.8333, 0.6667, 0.111], ["Ga", 0.8333, 0.1667, 0.111], ["N", 0.1667, 0.6667, 0.1247], ["N", 0.3333, 1.0, 0.1247], ["N", 0.1667, 0.1667, 0.1247], ["N", 0.3333, 0.5, 0.1247], ["N", 0.5, 0.8333, 0.1247], ["N", 0.5, 0.3333, 0.1247], ["N", 0.6667, 0.6667, 0.1247], ["N", 0.8333, 1.0, 0.1247], ["N", 0.6667, 0.1667, 0.1247], ["N", 0.8333, 0.5, 0.1247], ["N", 0.0, 0.8333, 0.1247], ["N", 1.0, 0.3333, 0.1247], ["Ga", 0.1667, 0.6667, 0.1665], ["Ga", 0.3333, 1.0, 0.1665], ["Ga", 0.1667, 0.1667, 0.1665], ["Ga", 0.3333, 0.5, 0.1665], ["Ga", 0.5, 0.8333, 0.1665], ["Ga", 0.5, 0.3333, 0.1665], ["Ga", 0.6667, 0.6667, 0.1665], ["Ga", 0.8333, 1.0, 0.1665], ["Ga", 0.6667, 0.1667, 0.1665], ["Ga", 0.8333, 0.5, 0.1665], ["Ga", 0.0, 0.8333, 0.1665], ["Ga", 1.0, 0.3333, 0.1665], ["N", 0.0, 0.5, 0.1802], ["N", 0.1667, 0.8333, 0.1802], ["N", 0.0, 0.0, 0.1802], ["N", 0.1667, 0.3333, 0.1802], ["N", 0.3333, 0.6667, 0.1802], ["N", 0.3333, 0.1667, 0.1802], ["N", 0.5, 0.5, 0.1802], ["N", 0.6667, 0.8333, 0.1802], ["N", 0.5, 0.0, 0.1802], ["N", 0.6667, 0.3333, 0.1802], ["N", 0.8333, 0.6667, 0.1802], ["N", 0.8333, 0.1667, 0.1802], ["Ga", 0.0, 0.5, 0.222], ["Ga", 0.1667, 0.8333, 0.222], ["Ga", 0.0, 0.0, 0.222], ["Ga", 0.1667, 0.3333, 0.222], ["Ga", 0.3333, 0.6667, 0.222], ["Ga", 0.3333, 0.1667, 0.222], ["Ga", 0.5, 0.5, 0.222], ["Ga", 0.6667, 0.8333, 0.222], ["Ga", 0.5, 0.0, 0.222], ["Ga", 0.6667, 0.3333, 0.222], ["Ga", 0.8333, 0.6667, 0.222], ["Ga", 0.8333, 0.1667, 0.222], ["N", 0.1667, 0.6667, 0.2357], ["N", 0.3333, 1.0, 0.2357], ["N", 0.1667, 0.1667, 0.2357], ["N", 0.3333, 0.5, 0.2357], ["N", 0.5, 0.8333, 0.2357], ["N", 0.5, 0.3333, 0.2357], ["N", 0.6667, 0.6667, 0.2357], ["N", 0.8333, 1.0, 0.2357], ["N", 0.6667, 0.1667, 0.2357], ["N", 0.8333, 0.5, 0.2357], ["N", 0.0, 0.8333, 0.2357], ["N", 1.0, 0.3333, 0.2357], ["H", 0.3333, 1.0, 0.2575], ["H", 0.1667, 0.1667, 0.2575], ["H", 0.3333, 0.5, 0.2575], ["H", 0.5, 0.8333, 0.2575], ["H", 0.6667, 0.6667, 0.2575], ["H", 0.6667, 0.1667, 0.2575], ["H", 0.8333, 0.5, 0.2575], ["H", 0.0, 0.8333, 0.2575], ["H", 1.0, 0.3333, 0.2575], ["O", 0.2451, 0.617, 0.7568], ["O", 0.6219, 0.6168, 0.8589], ["O", 0.8818, 0.2867, 0.8408], ["O", 0.5999, 0.4474, 0.9091], ["O", 0.3311, 0.9966, 0.6884], ["O", 0.7116, 0.5336, 0.7387], ["O", 0.0203, 0.4905, 0.9585], ["Ga", 0.3314, 0.9674, 0.8253], ["Ga", 0.4766, 0.7986, 0.8305], ["O", 0.9354, 0.3972, 0.7498], ["Ga", 0.4439, 0.4499, 0.9228], ["O", 0.0332, 0.0013, 0.9618], ["Ga", 0.4783, 0.1591, 0.9459], ["O", 0.4159, 0.3866, 0.8057], ["O", 0.6585, 0.607, 0.7911], ["O", 0.6919, 0.3504, 0.6361], ["Ga", 0.9921, 0.816, 0.7611], ["O", 0.2231, 0.3044, 0.7541], ["O", 0.5035, 0.6326, 0.9138], ["In", 0.8945, 0.3611, 0.885], ["Ga", 0.0486, 0.2165, 0.7686], ["Ga", 0.3389, 0.3295, 0.721], ["Ga", 0.675, 0.9613, 0.6664], ["Ga", 0.7157, 0.5275, 0.876], ["O", 0.8357, 0.664, 0.6375], ["In", 0.8465, 0.1999, 0.7085], ["O", 0.4122, 0.0351, 0.8607], ["In", 0.6508, 0.6929, 0.75], ["O", 0.172, 0.3296, 0.847], ["O", 0.4236, 0.6313, 0.8128], ["O", 0.4856, 0.5018, 0.6399], ["O", 0.8255, 0.5168, 0.688], ["O", 0.8514, 0.84, 0.7453], ["O", 0.5006, 0.0077, 0.6365], ["Ga", 0.0688, 0.5483, 0.7721], ["In", 0.1052, 0.1952, 0.8823], ["Ga", 0.6629, 0.708, 0.9394], ["In", 0.559, 0.4039, 0.7698], ["Ga", 0.9381, 0.9771, 0.7179], ["O", 0.815, 0.0056, 0.6923], ["O", 0.1066, 0.4023, 0.793], ["O", 0.3371, 0.1759, 0.9632], ["In", 0.9942, 0.5595, 0.7137], ["O", 0.274, 0.31, 0.9155], ["O", 0.3897, 0.9547, 0.7466], ["Ga", 0.5469, 0.5687, 0.8225], ["Ga", 0.0093, 0.3213, 0.946], ["O", 0.5095, 0.0187, 0.9594], ["Ga", 0.8512, 0.5139, 0.65], ["O", 0.8511, 0.5994, 0.8461], ["O", 0.1438, 0.2968, 0.9636], ["O", 0.9931, 0.3896, 0.693], ["O", 0.177, 0.3427, 0.6396], ["Ga", 0.187, 0.6672, 0.9461], ["In", 0.7362, 0.8414, 0.8744], ["Ga", 0.6659, 0.517, 0.7008], ["O", 0.544, 0.806, 0.7487], ["O", 0.5052, 0.3487, 0.6949], ["O", 0.8409, 0.18, 0.9611], ["O", 0.2267, 0.2154, 0.6911], ["In", 0.7595, 0.4827, 0.9381], ["O", 0.1224, 0.0458, 0.9114], ["O", 0.0281, 0.1231, 0.8018], ["O", 0.9914, 0.5506, 0.8067], ["In", 0.7907, 0.4086, 0.8252], ["O", 0.458, 0.5034, 0.7434], ["Ga", 0.0816, 0.4167, 0.8325], ["O", 0.6722, 0.8201, 0.6414], ["O", 0.8271, 0.6739, 0.9592], ["O", 0.3746, 0.7469, 0.8637], ["In", 0.3617, 0.7635, 0.7252], ["O", 0.0056, 0.5101, 0.638], ["Ga", 0.6509, 0.1778, 0.6474], ["O", 0.8017, 0.7694, 0.9102], ["O", 0.1794, 0.802, 0.8386], ["In", 0.4994, 0.1548, 0.7096], ["In", 0.3315, 0.8419, 0.6618], ["Ga", 0.0014, 0.7131, 0.823], ["O", 0.7013, 0.1949, 0.904], ["O", 0.2151, 0.1127, 0.8586], ["O", 0.642, 0.3087, 0.9618], ["O", 0.667, 0.8839, 0.8355], ["O", 0.4209, 0.1343, 0.9092], ["O", 0.764, 0.1214, 0.7886], ["Ga", 0.2539, 0.0191, 0.8862], ["In", 0.165, 0.4924, 0.6656], ["O", 0.1346, 0.7929, 0.9591], ["In", 0.5695, 0.9813, 0.7692], ["O", 0.9811, 0.9684, 0.6393], ["O", 0.9436, 0.13, 0.7375], ["O", 0.3359, 0.6739, 0.9628], ["O", 0.0021, 0.285, 0.9083], ["Ga", 0.5566, 0.1782, 0.8808], ["O", 0.3231, 0.1857, 0.6395], ["O", 0.6728, 0.6769, 0.6855], ["O", 0.2441, 0.6686, 0.9099], ["O", 0.9909, 0.8301, 0.7992], ["O", 0.0742, 0.5246, 0.8624], ["O", 0.6685, 0.1621, 0.7381], ["O", 0.3337, 0.6671, 0.6398], ["O", 0.8677, 0.5247, 0.9011], ["O", 0.5364, 0.525, 0.9593], ["Ga", 0.1823, 0.1652, 0.9436], ["O", 0.6063, 0.8955, 0.9012], ["O", 0.0354, 0.6792, 0.7502], ["O", 0.6803, 0.8576, 0.9601], ["O", 0.1398, 0.8305, 0.8951], ["O", 0.5014, 0.819, 0.6833], ["O", 0.4172, 0.2226, 0.7444], ["O", 0.3493, 0.4977, 0.6854], ["Ga", 0.2918, 0.0452, 0.7595], ["In", 0.0058, 0.8417, 0.9297], ["In", 0.1697, 0.0186, 0.6668], ["Ga", 0.4297, 0.7361, 0.9005], ["Ga", 0.8416, 0.8106, 0.6609], ["In", 0.6817, 0.0343, 0.9344], ["O", 0.9058, 0.0406, 0.8661], ["O", 0.2005, 0.6749, 0.694], ["Ga", 0.7764, 0.2724, 0.7676], ["In", 0.8482, 0.0803, 0.8258], ["O", 0.3045, 0.0751, 0.7992], ["O", 0.7814, 0.1233, 0.6388], ["In", 0.2319, 0.2057, 0.8197], ["O", 0.1752, 0.8547, 0.6394], ["O", 0.6515, 0.3417, 0.8601], ["O", 0.4498, 0.9172, 0.8075], ["O", 0.98, 0.8819, 0.6904], ["Ga", 0.1853, 0.7105, 0.8734], ["Ga", 0.3309, 0.3406, 0.6597], ["O", 0.6528, 0.1354, 0.6847], ["Ga", 0.5039, 0.6496, 0.6658], ["O", 0.1211, 0.9856, 0.7449], ["O", 0.672, 0.3217, 0.7898], ["In", 0.3232, 0.5001, 0.7765]]}, "definitions": "The barrier for holes is the channel's valence edge less the insulator's, and that for electrons is the insulator's conduction edge less the channel's. By our own rule, the glass's valence edge passes over one filled level for every 20 anions, which in oxides usually puts it 0.2 to 0.7 eV under the highest, and with nitrogen can put it further. Its conduction edge passes over up to as many empty levels that are spread over fewer than ten atoms.", "run_times": ["r²SCAN and HSE06 on the channel's crystal (4 atoms): 11 s on 16 vCPUs (Intel Xeon).", "melt, quench and vibrations of the glass with PET-MAD, 6 runs (120 atoms): 1,058 to 2,500 s each on 4 vCPUs (AMD EPYC, Intel Xeon).", "r²SCAN relaxation of the glass in the DFT code, 6 runs (120 atoms): 243 to 666 s each on 16 vCPUs (Intel Xeon).", "levels of the glass in the DFT code, once with HSE06 and twice with dielectric-dependent PBE0, 6 runs (120 atoms): 557 to 1,065 s each on 16 vCPUs (Intel Xeon).", "melt and quench of the insulator on the channel with PET-MAD, 10 runs (302 atoms): 634 to 1,747 s each on 16 vCPUs (AMD EPYC, Intel Xeon).", "r²SCAN relaxation of the stack in the DFT code, 10 runs (392 atoms): 333 to 2,398 s each on 16 vCPUs (Intel Xeon)."]}